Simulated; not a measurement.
{"formula": "Pd3AuSn", "space_group": "Cmcm", "property": "Bader charges", "method": {"name": "r²SCAN, with Bader's analysis of the density", "program": "our DFT code", "known_error": "In our tests on over 100 crystals, our DFT code's and VASP's mean charges of an element differed by 0.01 e in the median, and by about 0.3 e at most, in perchlorates, where our DFT code's match a calculation with all the electrons."}, "notes": ["A Bader charge is not an oxidation state: in a salt it's usually smaller, and in an alloy it also counts how the atoms share the space.", "Our own script averages the atoms' charges, and gives any maximum of the density on a bond between two like atoms of a non-metal or metalloid to those atoms.", "Electrons between the atoms, as in an electride, count as an atom's unless the density has a maximum there.", "The values leave out spin–orbit coupling."], "values": {"mean_charges_e": {"Pd": -0.17, "Au": -0.34, "Sn": 0.86}, "mean_basin_volumes_Å3": {"Pd": 16.1, "Au": 19.3, "Sn": 16.5}}, "structure": {"cell": {"a": 4.569, "b": 12.863, "c": 5.733}, "sites": [["Pd", "4c", 0, 0.0018, 0.25], ["Pd", "8f", 0, 0.188, 0.5023], ["Au", "4c", 0, 0.382, 0.25], ["Sn", "4c", 0, 0.6218, 0.25]], "relaxed_in": "r²SCAN", "starting_structure": "a calculated one from the Alexandria database"}, "ground_state": {"method": "r²SCAN", "program": "our DFT code", "energy_above_hull_meV_per_atom": 92, "magnetic_order": "none"}, "run_times": {"this_property": ["Our DFT code, r²SCAN single point with Bader charges (10 atoms, 540 k-points): 22 s on 4 vCPUs (AMD EPYC)."]}}